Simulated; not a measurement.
{"formula": "ZnInGaO4", "space_group": "R3m", "property": "point defect", "of": {"defect": "Mg on In's site"}, "method": {"name": "r²SCAN supercell at one k-point, searched from several starting structures in PBEsol, relaxed in VASP, given its energies by single points in our DFT code, corrected for its size, and set against HSE06's band edges, with VASP's changes of energy in a larger supercell of 175 atoms", "program": "VASP 6.6.1 for the supercells' structures, with our DFT code for their energies, our DFT code for the band edges and the permittivity, and pydefect 0.10.1 for the correction", "known_error": "Twenty-four acceptors' levels were 0.26 eV from measured ones on average, and mostly too deep, and localised holes were up to 0.8 eV too deep; formation energies were 0.5 eV off for Schottky and Frenkel pairs, nearly all in halides, and a like calculation of neutral oxygen vacancies was 0.8 eV off; those tests had no larger supercell, with which 21 acceptors' error fell from 0.22 to 0.16 eV. All those tests but the oxygen vacancies' had VASP's energies for the supercells, and not our DFT code's. The cells weren't relaxed again in our DFT code, which would usually change the energies only slightly."}, "notes": ["Charges from +1 to −1 were calculated, in a supercell of 63 atoms whose images lie 9.9 Å apart. There, at one mean-value k-point, away from Γ, VASP relaxed 14 defect structures with PBEsol, and then, with r²SCAN, the best at each charge that the defect held. A relaxation stops, often at its first step in the second functional, once it is predicted to gain under 4 meV more in the first or 8 meV in the second, and that gain is counted. One that runs out of steps may have up to 50 meV left. The size correction (after Kumagai and Oba) uses a static permittivity of 9.4 to 13.0 by axis.", "The remaining notes are on the crystal's structure and ground state.", "The gap of an oxide of Zn, Cd, In or tetravalent Sn in r²SCAN is often half the real one."], "caution": "Some of these results are doubtful; see the notes after them.", "structure": {"cell": {"a": 3.311, "c": 25.764}, "sites": [["Zn", "3a", 0, 0, 0], ["In", "3a", 0, 0, 0.2157], ["Ga", "3a", 0, 0, 0.4316], ["O", "3a", 0, 0, 0.0977], ["O", "3a", 0, 0, 0.3553], ["O", "3a", 0, 0, 0.5074], ["O", "3a", 0, 0, 0.9235]], "relaxed_in": "r²SCAN", "starting_structure": "a calculated one from the Materials Project"}, "values": {"host_band_gap_eV": 3.01, "stable_charges": [1, 0, -1], "transition_levels": [{"charges": "+1/0", "above_valence_band_eV": null, "below_conduction_band_eV": null}, {"charges": "0/-1", "above_valence_band_eV": 0.6, "below_conduction_band_eV": 2.41, "kind": "hole localised at the defect"}], "formation_energy_with_fermi_level_at_valence_band_top_eV": {"+1": 2.05, "0": 2.17, "-1": 2.77}, "formation_energy_with_fermi_level_in_mid_gap_eV": 1.26, "growth_for_these_energies": {"favours_the_defect": "most", "chemical_potentials_from_elements_at_0_K_eV": {"Mg": -4.85, "In": -2.98}, "in_equilibrium_with": ["the phases into which the crystal would decompose, in its place", "O₂ gas at 1000 K and 1 bar", "solid ZnO from the Materials Project", "solid ZnGa₂O₄ from the Materials Project", "solid MgO from the Materials Project"]}, "unpaired_electrons": {"+1": 0, "0": 1, "-1": 0}}, "ground_state": {"method": "r²SCAN", "program": "our DFT code", "energy_above_hull_meV_per_atom": 22, "magnetic_order": "none"}, "notes_on_the_results": {"notes": ["Aligned by the mean electrostatic potential, HSE06's valence-band top lies 0.96 eV below r²SCAN's, and its conduction-band bottom 0.29 eV above r²SCAN's, whose gap is 1.76 eV with the supercell's settings. Unless it is said below, a deep level stays put while those edges move, so its depth changes by that edge's shift.", "The formation energies and levels are from single points in our DFT code with r²SCAN, at the same k-point, on the structures that VASP relaxed: the perfect cell's and the defect's at charges of +1 and −1, and also as the trapped hole distorts it. The elements' energies are our DFT code's too, as the chemical potentials are. The structures, the spins, the orbitals that decide which states count, the changes in the larger supercell and the relaxation that follows a capture are VASP's. So are r²SCAN's own gap and band edges above, and the energy by which the perfect crystal traps a carrier, which therefore compares only roughly with the energies here.", "With r²SCAN, VASP also relaxed the states that are stable or nearly so in a larger supercell, of 175 atoms whose images lie 12.8 Å apart, and corrected them likewise. That changed their energies by −0.10 eV at +1, +0.08 eV at 0 with the hole trapped and 0.00 eV at −1. The results include those changes, while the structures, the relaxation that follows a capture and any other state's energy are the first cell's. Counting from the valence-band top, the first cell alone gave (0/−1) at 0.68 eV.", "The level (+1/0) isn't settled, since if the localised hole comes out too deep, it comes out too near the valence band. The crossing (+1/−1) doesn't depend on that, and lies 0.36 eV above the valence-band top. At the level (0/−1) the hole is localised on and around one Zn (one with 4 O neighbours). Its energy is taken from the orbital that it empties, in the distorted cell with that orbital filled, since r²SCAN would spread it out, and moves with the valence-band top from r²SCAN to HSE06.", "At a charge of −1, it has 6 O at 2.14 Å, where In had 6 O at 2.19 Å. At a charge of +1, it has 6 O at 2.00 to 2.16 Å, where In had 6 O at 2.19 Å, and lies 0.3 Å off the site, and 2 O atoms have moved 0.9 Å off their sites. At a charge of 0 the defect has the localised hole. 28% of its orbital is on one Zn, with 49% in all on four O nearby. The Zn's 4 bonds to O, of 1.94 to 2.01 Å, shorten by between 0.00 and 0.03 Å.", "These energies put the crystal 22 meV per atom above its competing phases of other formulas, which is within the functional's error, so it is taken as level with them, which narrows the chemical potentials' range or fixes them.", "The following capture's numbers are only for information, and aren't settled, since the carrier is loosely trapped, and in GaN such a one's emission came out 0.8 eV too low. At a charge of 0 the defect can capture an electron from the conduction-band bottom, which frees 2.41 eV. The atoms then move, by 2.3 amu^½ Å in mass-weighted distance, and give 0.79 eV to phonons, so the emission peaks at 1.62 eV. Of that relaxation, 0.33 eV is the correction for the cell's size, mostly for the ions' polarisation beyond it. The motion and its forces are only those within the cell. By the forces that set off that motion, the phonons' mean energy is 53 meV, and so the Huang–Rhys factor is 15. That makes the band 0.48 eV wide at half its height in the cold, and 0.55 eV at 300 K. The two states' parabolas cross 0.83 eV up, which is the classical barrier to capture without light. Any error in HSE06's gap passes into these energies.", "By this method a hole also traps itself in the perfect crystal, by perhaps 0.25 eV, so no more than the rest of its depth binds it to the defect.", "These numbers aren't settled, and are only for information. Counted from the valence-band top, the runs put the level (+1/0) at 0.11 eV.", "O₂ is taken as no richer than at 1000 K and 1 bar, and all else is at 0 K. With the Fermi level less than 0.24 eV below the conduction-band bottom its energy is below zero, so it would form until it had pushed the Fermi level back.", "In GaN, two holes that spread as far over their neighbours as this one still came out about 0.2 eV too deep in the larger supercell. The charge 0 is stable by only 0.24 eV, which is within this method's error, so it may not be stable at all. This Mg has no valence electron left to give once the defect's charge is −1, so at +1 the further holes are on the host's atoms, some of which may have formed a new bond. Only the nearest neighbours are listed, so longer bonds may be left out. HSE06 often makes so wide a gap too narrow, by a few tenths of an eV or, in the widest, by over 2 eV, so levels may lie further from one edge or both than is given, and one just inside the true gap may be missed. The edges' error also passes into the formation energies of charged states, and of those with a shallow or localised carrier."]}, "run_times": {"this_property": ["Our DFT code, r²SCAN single point, 5 runs: from 4 s (7 atoms, 121 k-points) to 41 s (63 atoms, 1 k-point, charged cell) on 4 vCPUs, summing to 2.0 min.", "Our DFT code, HSE06 single point with band energies (7 atoms, 121 k-points, bands at 3 k-points): 31 s on 16 vCPUs (AMD EPYC).", "Our DFT code, r²SCAN single point with band energies, 2 runs (7 atoms, 432 k-points): 5 s (bands at 4 k-points) and 11 s (bands at 19 k-points) on 4 vCPUs.", "Our DFT code, r²SCAN DFPT Γ-point phonons, permittivity and Born charges with their ground state (7 atoms, 256 k-points, 256-point k-mesh for the density and further k-points of its own for the field's response): 15 s on 16 vCPUs (AMD EPYC).", "pydefect, finite-size charge corrections, 20 runs: 2 to 4 s each on 4 vCPUs (AMD EPYC), summing to 48 s.", "Its runs, timed or not, include those on the perfect crystal, and any on an element, but not those behind its hull of competing phases."]}}